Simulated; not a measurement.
{"fragment": "C6H6", "formula": "C6H6", "covered_by": "Si*, 24 in the cell, or 17.7 a nm²", "abbreviations": {"C6H6": "benzene, C6H6"}, "face": "Mo₃Si(110)", "about": "Part of a network of reactions for the thermal atomic layer deposition of Mo3Si on itself. The slab was cut from the crystal at rev-vdW-DF2's lattice (a = 4.891 Å), and is 6.7 Å thick, with its lowest 44% of atoms held and Si outermost. In rev-vdW-DF2 it had the lowest surface energy of 15 endings of 5 low-index faces that aren't polar, each in its smallest cell, at chemical potentials midway between those of the film's equilibria with its two neighbouring solids. In rev-vdW-DF2's tests of this slab with Cl, CO and an adatom, a finer k-mesh than the energies' moved an energy of adsorption by up to 0.008 eV (0.5%), a wider cell (where the site was the same) by 0.005 eV (0.3%), and more held layers by 0.05 eV (3.1%), where the percentages are of those energies' mean size.", "method": "Plane-wave PAW DFT in our DFT code. rev-vdW-DF2 made the structures and vibrations, from starts that learned potentials proposed, and r²SCAN+rVV10, optB88-vdW and RPBE are single points on those structures. optB88-vdW is close kin to rev-vdW-DF2, so their agreement shows little. RPBE has no dispersion, so it binds large fragments too weakly, to the slab and to each other. A star marks what is adsorbed. Energies are electronic, with no zero-point energy unless they say so. PET-MAD ran with D3 dispersion. The slab is Mo48Si24, with its lowest 32 atoms held, in a cell of 1.35 nm² by 25 Å, with a dipole correction. Its k-mesh is 2×2 shifted for structures and 3×3 shifted for energies, which are extrapolated from a Gaussian smearing of 0.2 eV. Each energy had a search for lower electronic states. rev-vdW-DF2's also tested for a magnet, and the other methods have spin only where it found one. In a bond or a structure the slab's atoms are marked (s) and the layer's (l), and z is from the slab's highest atom under the layer alone. Atoms count as bonded within 1.22 times the sum of their covalent radii plus 0.1 Å, and hollows of different stacking aren't told apart. Wavenumbers are with the slab held still, so by the reduced mass the stretch of a bond to one of its atoms is too low, by up to about half where that atom is much the lighter. The layer is held still too, so the stretch of a heavy atom's bond to one of its light atoms can be several times too low. The layer serves as the surface. Its atoms stay near their places in the lowest arrangement found in which all touch the slab, and none of the slab's moves by over about 1.8 Å. Each energy is taken against that layer alone. Whatever the equation names is added to the whole layer. Whether such a layer would form, or last at a process's temperature, isn't tested here.", "the_layer_alone_in_rev-vdW-DF2": {"copies_by_their_bonds": {"Si to 1 Si": 7, "Si to 3 Mo and 2 Si": 5, "Si to 2 Mo and 2 Si": 4, "Si to 1 Mo": 3, "Si to 2 Mo and 1 Si": 2, "Si to 3 Mo and 1 Si": 2, "Si to 3 Mo and 3 Si": 1}, "contacts_of_bonding_length_between_copies": {"Si–Si": 40}}, "known_errors": ["Against 9 binding energies of H, O and small molecules on Ru, Rh and Ir, derived from measurements, the mean absolute error was 0.33 eV (29% of the mean size) in rev-vdW-DF2, 0.49 (43%) in r²SCAN+rVV10, 0.33 (29%) in optB88-vdW and 0.29 (25%) in RPBE. In rev-vdW-DF2, all of them were too strong. RPBE's error is mostly that of NH₃ and two alkanes, which it binds too weakly or not at all. In rev-vdW-DF2, 7 differences between them of over 0.2 eV (0.61 on average) were 25% off, and 100% had the right sign. So rev-vdW-DF2 missed our pass mark (0.2 eV and 25%, with differences under 50% off and 85% right in sign). Trends between faces are barely tested. No measured case had a halogen, a precursor or a large ligand, or was on Mo or a compound.", "That check is of clean faces. Among spectators only two values were checked, water's binding among O on Ru and CO's barrier to burning among O on Rh (with 0.44 of a layer, against the measured 0.5), and the mean absolute error was 0.18 eV (20% of the mean size) in rev-vdW-DF2, 0.33 (37%) in r²SCAN+rVV10, 0.18 (21%) in optB88-vdW and 0.27 (30%) in RPBE. These are too few for a pass.", "A lower arrangement may exist. A fragment that is no step's reactant has seldom had such a start.", "Of 161 random states and tops on covered faces, a search twice as long from another seed found one lower by over 0.1 eV for 29 (18%), by 1.12 eV at most, and only a higher one for 25. It found one for 1 of the 2 that had none.", "In 14 random cases with no spin in the narrower cells, VASP's r²SCAN+rVV10 gave the saddles' heights over their two ends within 0.008 eV of this program's on average (1.0% of their mean size), and 0.04 eV at worst."], "search": "The learned potential PET-MAD relaxed 112 starts, and then 96 changes to the lowest. Another learned potential relaxed the lowest again, with more starts. DFT relaxed 5 of the proposed structures.", "reaction": "C6H6(g) → C6H6*", "its_energy_eV": {"covered": {"rev-vdW-DF2": -0.64, "r²SCAN+rVV10": -0.65, "optB88-vdW": -0.75, "RPBE": 0.32, "range": "1.07 eV, 181% of their mean size (0.11 eV without RPBE)", "signs": "differ, but only by RPBE's"}, "clean": {"rev-vdW-DF2": -0.53, "r²SCAN+rVV10": -0.58, "optB88-vdW": -0.62, "RPBE": 0.25}}, "rise_from_the_clean_face_eV": {"rev-vdW-DF2": -0.11, "r²SCAN+rVV10": -0.07, "optB88-vdW": -0.13, "RPBE": 0.07, "range": "0.20 eV, of values near zero (0.06 eV without RPBE)", "signs": "differ, but only by RPBE's"}, "in_rev-vdW-DF2": {"bonded": "no bond to the slab", "bonded_on_the_clean_face": "no bond to the slab", "bonds_to_the_slab_Å": "none, and the nearest contact is 2.87 Å", "own_bonds_Å": {"C1–C3": 1.4, "C3–C5": 1.4, "C5–C7": 1.4, "C7–C9": 1.4, "C1–C11": 1.4, "C9–C11": 1.4}, "bader_charge_e": -0.02, "bader_charges_e": {"C1": -0.02, "C3": -0.03, "C5": -0.03, "C7": -0.03, "C9": -0.03, "C11": -0.03}, "work_function_eV": {"the_layer_alone": 4.65, "with_it": 4.56}, "wavenumbers_cm-1": "30 31 48 78 92 99 394 397 600 602 674 697 836 841 955 957 983 990 997 1030 1033 1140 1159 1160 1336 1339 1463 1465 1579 1581 3053 3062 3065 3075 3076 3090", "structure_Å": "C1 0.00 0.00 5.24; H2 -0.67 -0.81 5.52; C3 -0.51 1.28 5.00; H4 -1.58 1.47 5.12; C5 0.34 2.32 4.62; H6 -0.07 3.32 4.43; C7 1.71 2.08 4.49; H8 2.38 2.89 4.20; C9 2.22 0.80 4.72; H10 3.30 0.62 4.62; C11 1.37 -0.24 5.10; H12 1.77 -1.23 5.29"}, "run_times": ["a search for a fragment's layers with the learned potential PET-MAD (104 atoms): 2,033 s on 16 vCPUs (AMD EPYC).", "anneals by molecular dynamics, and relaxations with a learned potential, and not DFT (96 atoms): 96 s on one shared H100.", "relaxations with a learned potential, and not DFT, 2 runs (96 to 108 atoms): 3 to 29 s each on one shared H100.", "rev-vdW-DF2 relaxation of a slab in our DFT code, 9 runs (96 to 108 atoms): 106 to 942 s each on 16 vCPUs (AMD EPYC, Intel Xeon).", "rev-vdW-DF2 single point on a slab in our DFT code, with a search for lower electronic states, 4 runs (96 to 108 atoms): 51 to 782 s each on 16 vCPUs (AMD EPYC, Intel Xeon).", "a search for a fragment's poses with the learned potential PET-MAD (108 atoms): 1,736 s on 16 vCPUs (Intel Xeon).", "r²SCAN+rVV10 single point on a slab in our DFT code, with a search for lower electronic states, 2 runs (96 to 108 atoms): 185 to 280 s each on 16 vCPUs (AMD EPYC).", "optB88-vdW single point on a slab in our DFT code, with a search for lower electronic states, 2 runs (96 to 108 atoms): 88 to 151 s each on 16 vCPUs (AMD EPYC, Intel Xeon).", "RPBE single point on a slab in our DFT code, with a search for lower electronic states, 2 runs (96 to 108 atoms): 45 to 63 s each on 16 vCPUs (Intel Xeon).", "rev-vdW-DF2 force constants of an adsorbate by finite differences in our DFT code, 2 runs (108 atoms): 907 to 1,333 s each on 16 vCPUs (AMD EPYC, Intel Xeon)."]}